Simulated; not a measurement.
{"formula": "Mo2Se3S", "space_group": "P3m1", "property": "point defect", "of": {"defect": "Mo vacancy", "site": ["Mo", "1b", "1/3", "2/3", 0.4902]}, "method": {"name": "r²SCAN+rVV10 supercell at one k-point, searched from several starting structures in PBEsol, corrected for its size, and set against HSE06's band edges", "program": "VASP 6.6.1, with our DFT code for the band edges and the permittivity, and pydefect 0.10.1 for the correction", "known_error": "This sort of defect wasn't checked systematically, but donors' levels deeper than 0.1 eV were 0.4 eV from measured ones on average, and anion vacancies' 0.6 eV; formation energies were 0.5 eV off for Schottky and Frenkel pairs, nearly all in halides, and a like calculation of neutral oxygen vacancies was 0.8 eV off."}, "notes": ["Charges from +2 to −4 were calculated, in a supercell of 54 atoms whose images lie 9.8 Å apart. There, at one mean-value k-point, away from Γ, VASP relaxed 50 defect structures with PBEsol, and then, with r²SCAN+rVV10, the best at each charge that the defect held. A relaxation stops, often at its first step in the second functional, once it is predicted to gain under 4 meV more in the first or 8 meV in the second, and that gain is counted. One that runs out of steps may have up to 50 meV left. The size correction (after Kumagai and Oba) uses a static permittivity of 6.6 to 16.1 by axis. Of two sites it is on the one that is lowest at a charge of −4, by 0.26 eV in PBEsol. Its other charges were started only there, and on another site its levels may differ."], "caution": "Some of these results are doubtful; see the notes after them.", "structure": {"cell": {"a": 3.271, "c": 12.923}, "sites": [["Mo", "1a", 0, 0, 0], ["Mo", "1b", "1/3", "2/3", 0.4902], ["Se", "1a", 0, 0, 0.361], ["Se", "1a", 0, 0, 0.6193], ["Se", "1b", "1/3", "2/3", 0.8699], ["S", "1b", "1/3", "2/3", 0.117]], "relaxed_in": "r²SCAN+rVV10", "starting_structure": "a calculated one from the Open Quantum Materials Database"}, "values": {"host_band_gap_eV": 1.22, "stable_charges": [1, 0, -1, -2], "transition_levels": [{"charges": "+1/0", "above_valence_band_eV": 0.15, "below_conduction_band_eV": 1.07}, {"charges": "0/-1", "above_valence_band_eV": 0.53, "below_conduction_band_eV": 0.68}, {"charges": "-1/-2", "above_valence_band_eV": 1.02, "below_conduction_band_eV": 0.2}], "formation_energy_with_fermi_level_at_valence_band_top_eV": {"+2": 3.97, "+1": 3.48, "0": 3.63, "-1": 4.16, "-2": 5.18, "-3": 6.52, "-4": 7.86}, "formation_energy_with_fermi_level_in_mid_gap_eV": 3.55, "growth_for_these_energies": {"favours_the_defect": "most", "chemical_potentials_from_elements_at_0_K_eV": {"Mo": -2.26}, "in_equilibrium_with": ["the phases into which the crystal would decompose, in its place", "elemental Se", "solid MoSe₂ from the Materials Project"]}, "opposite_growth": {"chemical_potentials_from_elements_at_0_K_eV": {"Mo": 0.0}, "in_equilibrium_with": ["the phases into which the crystal would decompose, in its place", "elemental Mo"], "adds_to_formation_energy_eV": 2.26}, "unpaired_electrons": {"+1": 1, "0": 2, "-1": 3, "-2": 4}, "capture_of_a_carrier": {"charge_before": 0, "captures": "electron", "zero_phonon_line_eV": 0.68, "relaxation_energy_eV": 0.1, "mean_phonon_energy_meV": 19, "huang_rhys_factor": 5.2, "classical_barrier_to_nonradiative_capture_eV": 0.88, "emission_peak_if_radiative_eV": 0.59, "emission_width_at_300_K_eV": 0.17}}, "ground_state": {"method": "r²SCAN+rVV10", "program": "our DFT code", "energy_above_hull_meV_per_atom": 7, "magnetic_order": "none"}, "notes_on_the_results": {"notes": ["Aligned by the mean electrostatic potential, HSE06's valence-band top lies 0.23 eV below r²SCAN+rVV10's, and its conduction-band bottom 0.12 eV above r²SCAN+rVV10's, whose gap is 0.86 eV with the supercell's settings. Unless it is said below, a deep level stays put while those edges move, so its depth changes by that edge's shift.", "At a charge of −2, with four unpaired electrons and 80% of the atoms' spin on six Mo and two Se, its 6 nearest Se (at first 2.52 Å away) move by up to 0.2 Å inwards. At a charge of −1, with three unpaired electrons and 74% of the atoms' spin on four Mo and two Se, its 6 nearest Se (at first 2.52 Å away) move by up to 0.2 Å inwards. At a charge of 0, with two unpaired electrons and 62% of the atoms' spin on four Mo, its 6 nearest Se (at first 2.52 Å away) move by up to 0.1 Å outwards and 0.3 Å inwards. At a charge of +1, with one unpaired electron and 64% of the atoms' spin on two Mo, its 6 nearest Se (at first 2.52 Å away) move by up to 0.1 Å outwards and 0.3 Å inwards.", "These energies put the crystal 7 meV per atom above its competing phases of other formulas, which is within the functional's error, so it is taken as level with them, which narrows the chemical potentials' range or fixes them.", "At a charge of 0 the defect can capture an electron from the conduction-band bottom, which frees 0.68 eV. The atoms then move, by 2.3 amu^½ Å in mass-weighted distance, and give 0.10 eV to phonons, so the emission peaks at 0.59 eV. By the forces that set off that motion, the phonons' mean energy is 19 meV, and so the Huang–Rhys factor is 5.2. That makes the band 0.10 eV wide at half its height in the cold, and 0.17 eV at 300 K. The two states' parabolas cross 0.88 eV up, which is the classical barrier to capture without light. Any error in HSE06's gap passes into these energies. Stiff modes rule the phonons' mean energy, so the Huang–Rhys factor is a lower bound. In our tests in GaN, this method's emission peaks were 0.15 to 0.9 eV too low.", "At a charge of −2 or above, the vacancy's holes can bond the anions around it in many ways. So further starting structures brought those anions together, or moved one towards the empty site. The most promising new structures, if any, were also relaxed in r²SCAN+rVV10, and count where it finds them clearly lower. A still lower one isn't ruled out. That near the conduction-band bottom, and at so high a charge, (−1/−2) may not lie in the gap at all, given the error of the correction for the cell's size. Not every starting structure settled in the search for a distortion that traps a hole at a charge of −4, so a lower state at a charge of −3 may have been missed.", "At a charge of +2 and −3, where it isn't stable, the last carriers may be the band's own, which only so small a cell holds near the defect. The size correction reaches 2.2 eV, so the energy at a charge of −3 and −4 is less sure. The level (+1/0) lies inside r²SCAN's own valence band, and would leave the gap if it moved with that edge to HSE06's. Each charge's spin was chosen at a k-point that splits degenerate levels, and in PBEsol unless another came close there, so a higher one may be the true one.", "The remaining notes are on the crystal's structure and ground state.", "At its size, the gap in r²SCAN+rVV10 is typically 20 to 40% too narrow, by our tests, and can be under half the real one."]}, "run_times": {"this_property": ["Our DFT code, r²SCAN single point, 2 runs (6 atoms): 4 s (98 k-points) and 7 s (432 k-points) on 4 vCPUs (AMD EPYC).", "Our DFT code, r²SCAN single point with band energies, 3 runs (6 atoms, 225 k-points): from 5 s (bands at 12 k-points) to 13 s (bands at 123 k-points) on 4 vCPUs (AMD EPYC), summing to 27 s.", "Our DFT code, HSE06 single point with band energies (6 atoms, 144 k-points, bands at 2 k-points): 42 s on 16 vCPUs (AMD EPYC).", "Our DFT code, HSE06 single point (6 atoms, 144 k-points): 31 s on 16 vCPUs (AMD EPYC).", "Our DFT code, r²SCAN DFPT Γ-point phonons, permittivity and Born charges with their ground state (6 atoms, 225 k-points, further k-points of its own for the field's response): 28 s on 16 vCPUs (AMD EPYC).", "pydefect, finite-size charge corrections, 55 runs: 2 to 3 s each on 4 vCPUs (AMD EPYC), summing to 2.3 min.", "Its runs, timed or not, include those on the perfect crystal, and any on an element, but not those behind its hull of competing phases."]}}